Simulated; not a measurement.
{"formula": "Tl2ZnMnBr6", "space_group": "I4", "property": "relaxed structure and formation energy", "method": {"name": "r²SCAN+U+rVV10 (U = 1.7 eV on Mn)", "program": "our DFT code", "known_error": "On oxides and halides with a U in our tests, it missed measured formation enthalpies by 0.03 eV per atom and volumes by 2% on average. Its competing phases and elements may have used any of our builds. Put on one zero, their energies agreed within 0.13 meV per atom in nine of ten, but about one magnetic run in fifty ended in another state."}, "notes": ["A learned potential took the relaxation's first steps, and DFT finished it. No distortion of lower symmetry was looked for, except any that an order of spins or orbitals brings, so the crystal may be unstable against one.", "The values with spin–orbit coupling rest on a further run, with no atom moved and the spins started along c. All the others leave it out. In our tests on six compounds, our DFT code and VASP differed by 0.01 eV per atom on average in the coupling's effect on the formation energy.", "The hull is built from a list of measured and predicted phases of these elements, in the same method. Most of those were relaxed by a learned potential and then loosely by DFT, which in a few left the potential's cell as it was.", "The energies of the metals with a U, and of O₂, F₂ and Cl₂, each have a shift that is fitted to measured formation enthalpies.", "A label such as Br1 counts that element's sites, in the structure's order.", "Our list of phases has no other structure of this formula, so none was compared.", "Its gap is called direct or indirect in the zone of the magnetic cell, which is twice as large as the crystal's primitive cell and folds its bands.", "In our tests on five chlorides and bromides, the gap in r²SCAN with a U was up to 1.5 eV too narrow.", "r²SCAN+U+rVV10 can choose the wrong magnetic order, or give one to a crystal that really has none."], "caution": "Some of these results are doubtful; see the notes after them.", "values": {"formation_energy_eV_per_atom": -1.023, "energy_above_hull_meV_per_atom": 58, "band_gap_eV": 2.7, "gap_is_direct": false, "least_direct_gap_eV": 2.73, "density_g_per_cm3": 5.9, "volume_Å3_per_atom": 28.4, "magnetic_order": "antiferromagnetic", "kind_of_order_is_decided_in_this_method": true, "net_moment_μB_per_formula_unit": 0.0, "formation_energy_with_spin_orbit_eV_per_atom": -0.984, "band_gap_with_spin_orbit_eV": 2.67, "dimensions_of_bonding": 3, "is_polar": true, "nearest_neighbours_Å": {"Zn–Br": 2.47, "Mn–Br": 2.55, "Tl–Br": 3.37}, "neighbours": {"Tl": "8 Br (2 at 3.37, 2 at 3.47 and 4 at 3.53 Å) [4 more Br at 4.16 to 4.25 Å]", "Zn": "6 Br (1 at 2.47, 4 at 2.56 and 1 at 3.29 Å)", "Mn": "6 Br (1 at 2.55, 4 at 2.64 and 1 at 3.08 Å) [MnBr₆ octahedron, uneven bonds, angles 83 to 97°]", "Br1": "1 Mn at 2.55 Å, 1 Zn at 3.29 Å and 4 Tl at 3.53 Å", "Br2": "1 Zn at 2.47 Å, 1 Mn at 3.08 Å (Zn–Br–Mn 180°) and 4 Tl at 3.53 Å", "Br3": "1 Zn at 2.56 Å, 1 Mn at 2.64 Å (Zn–Br–Mn 148°) and 2 Tl at 3.37 and 3.47 Å"}, "lowest_mixture_of_other_formulas": [{"formula": "TlMnBr3", "space_group": "Pnma", "share_of_atoms": 0.5, "formation_energy_eV_per_atom": -1.159, "structure_is_by_analogy": true}, {"formula": "Tl2ZnBr4", "space_group": "P2_1/m", "share_of_atoms": 0.35, "formation_energy_eV_per_atom": -0.998, "structure_is_by_analogy": true}, {"formula": "ZnBr2", "space_group": "I4_1/acd", "share_of_atoms": 0.15, "formation_energy_eV_per_atom": -1.011, "structure_is_from": "the Materials Project"}], "energy_above_that_mixture_meV_per_atom": 58}, "structure": {"cell": {"a": 7.064, "c": 11.381}, "sites": [["Tl", "4b", 0, 0.5, 0], ["Zn", "2a", 0, 0, 0.2153], ["Mn", "2a", 0, 0, 0.7279], ["Br", "2a", 0, 0, 0.504], ["Br", "2a", 0, 0, 0.9981], ["Br", "8c", 0.1843, 0.6954, 0.2556]], "relaxed_in": "r²SCAN+U+rVV10 (U = 1.7 eV on Mn)", "before_relaxation": {"source": "a calculated one from the Alexandria database", "space_group": "P1", "cell": {"a": 6.823, "b": 7.938, "c": 8.319, "alpha": 113.44, "beta": 90.19, "gamma": 109.19}, "sites": [["Tl", "1a", 0, 0, 0], ["Tl", "1a", 0.4295, 0.971, 0.5696], ["Zn", "1a", 0.2841, 0.4841, 0.7391], ["Mn", "1a", 0.7818, 0.5017, 0.4552], ["Br", "1a", 0.3755, 0.3236, 0.9024], ["Br", "1a", 0.3821, 0.3499, 0.4356], ["Br", "1a", 0.4448, 0.8379, 0.8901], ["Br", "1a", 0.8991, 0.4053, 0.6871], ["Br", "1a", 0.9033, 0.3911, 0.1714], ["Br", "1a", 0.9028, 0.8659, 0.5715]]}}, "notes_on_the_results": {"notes": ["The crystal's relaxation moved far from the starting structure.", "The crystal's relaxation began in space group P1 with 10 atoms in the primitive cell, and ended within 0.03 Å of the higher symmetry of space group I4.", "Through its 8 Br, Tl shares edges with 6 Tl, 4 Zn and 4 Mn, and corners with 4 Tl. Through its 6 Br, Zn shares edges with 8 Tl, and corners with 6 Mn. Through its 6 Br, Mn shares edges with 8 Tl, and corners with 6 Zn.", "The formation energy is relative to hcp Tl, hcp Zn, Mn's fitted energy and solid Br₂.", "Occupations of the d shells' natural orbitals, out of 1 for each spin, with U = 1.7 eV on Mn: Mn, majority 1.00 × 3, 0.99 × 2 and minority 0.10, 0.09, 0.03 × 3."]}, "run_times": {"relaxation_and_ground_state": ["The learned potential PET-OMat, first guess at the structure, which DFT may not use (10 atoms): 8 s on 4 vCPUs (AMD EPYC).", "Our DFT code, r²SCAN+U+rVV10 single point, 9 runs (spin-polarised): from 7 s (20 atoms, 12 k-points, light settings) to 25 s (20 atoms, 32 k-points, light settings) on 16 vCPUs (Intel Xeon), summing to 2.3 min.", "Our DFT code, r²SCAN+U+rVV10 single point, 4 runs (10 atoms, spin-polarised, light settings): from 19 s (3×3×3 k-mesh) to 28 s (24 k-points) on 4 vCPUs (Intel Xeon), summing to 97 s.", "Our DFT code, r²SCAN+U+rVV10 relaxation, 7 runs (spin-polarised): from 22 s (20 atoms, 18 k-points, 2 steps) to 53 s (10 atoms, 36 k-points, 15 steps) on 16 vCPUs (Intel Xeon), summing to 4.7 min.", "Our DFT code, r²SCAN+U+rVV10 single point with band energies, 3 runs (20 atoms, spin-polarised): from 25 s (12 k-points, bands at 14 k-points) to 2.4 min (90 k-points, bands at 89 k-points) on 16 vCPUs (Intel Xeon), summing to 3.6 min.", "Our DFT code, r²SCAN+U+rVV10+SOC single point with band energies (20 atoms, 12 k-points, bands at 14 k-points): 41 s on 16 vCPUs (Intel Xeon).", "Together these used 3.1 vCPU-hours."]}}